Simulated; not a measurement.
{"formula": "MgZnO2", "space_group": "P3m1", "property": "effective masses", "method": {"name": "r²SCAN without spin–orbit coupling or phonons, as the bare bands' conductivity masses, averaged over each edge's carriers at 300 K", "program": "The DFT code and BoltzTraP2 26.3.1", "known_error": "In our tests against HSE06 with spin–orbit coupling, r²SCAN's mean masses were 8% off for the electrons of 12 semiconductors and 13% off for the holes of nine, which were mostly too light."}, "notes": ["A carrier's mass is the harmonic mean over directions.", "The distance to the next band is the least at one k-point, among the states within 0.1 eV of the edge.", "The remaining notes are on the crystal's structure and ground state.", "The gap of an oxide of Zn, Cd, In or tetravalent Sn in r²SCAN is often half the real one."], "values": {"electron_mass_mₑ": 0.29, "electron_masses_by_direction_mₑ": {"in the ab plane": 0.29, "along c": 0.31}, "electron_density_of_states_mass_mₑ": 0.29, "effective_density_of_conduction_states_at_300_K_per_cm3": 3.9e+18, "conduction_bottom_at": "Γ", "distance_to_the_next_conduction_band_eV": "over 5", "hole_mass_mₑ": 1.9, "hole_masses_by_direction_mₑ": {"in the ab plane": 1.3, "along c": 23}, "hole_density_of_states_mass_mₑ": 4.7, "effective_density_of_valence_states_at_300_K_per_cm3": 2.5e+20, "valence_top_at": "Γ", "distance_to_the_next_valence_band_eV": 0.0}, "structure": {"cell": {"a": 3.261, "c": 5.127}, "sites": [["Mg", "1a", 0, 0, 0], ["Zn", "1b", "1/3", "2/3", 0.4939], ["O", "1a", 0, 0, 0.6129], ["O", "1b", "1/3", "2/3", 0.1077]], "relaxed_in": "r²SCAN", "starting_structure": "a calculated one from the Materials Project"}, "ground_state": {"method": "r²SCAN", "program": "dft", "energy_above_hull_meV_per_atom": 53, "magnetic_order": "none"}, "notes_on_the_results": {"notes": ["Electrons, whose edge lies at Γ: 0.29 mₑ in the ab plane and 0.31 along c, with a harmonic mean of 0.29. Their density-of-states mass, with all bands and valleys, is 0.29 mₑ. At the edge's own wavevector, the next band lies 5.25 eV higher. Among the states within 0.1 eV of the edge, that vertical distance falls to about 5.06 eV.", "Two bands meet at the valence top."]}, "run_times": {"this_property": ["r²SCAN single point with band energies, 5 runs (4 atoms, 240 k-points): from 4 s (bands at 147 k-points) to 8 s (bands at 320 k-points) on 4 vCPUs (AMD EPYC), summing to 28 s.", "BoltzTraP2, band interpolation and Boltzmann transport (4 atoms, 4 bands, 393 irreducible k-points): 18 s on 4 vCPUs (AMD EPYC).", "Together these used 3.1 vCPU-minutes."]}}